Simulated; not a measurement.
{"property": "core-level binding energies and their shifts (XPS)", "surface": "α-cristobalite SiO₂(101) with 4.9 single silanols per nm²", "species": "HF (hydrogen fluoride), adsorbed whole. No atom of it is within bonding distance of the surface. It donates 1 hydrogen bond and accepts 2 hydrogen bonds.", "structure_from": "r²SCAN+rVV10 in our DFT code relaxed it, after a search with a learned potential. It's the lowest structure found in which the adsorbate stays whole, and its reactions, which may lead lower, weren't searched for. In that functional it lies at -0.72 eV from the clean slab and the free adsorbate.", "series": ["Core levels after adsorption of the hydrides of C, N, O and F on α-cristobalite SiO₂(101) with 4.9 single silanols per nm², changing the element", "Core levels after adsorption of the hydrogen halides on α-cristobalite SiO₂(101) with 4.9 single silanols per nm², changing the halogen", "Core levels after adsorption of fluorinating gases on α-cristobalite SiO₂(101) with 4.9 single silanols per nm², changing the gas", "Core levels after adsorption of HF on hydroxylated crystalline oxides, changing the oxide", "Core levels after adsorption of HF on hydroxylated SiO₂, changing its form and face", "Core levels after adsorption of HF on the metals, nitrides and oxides that meet in selective deposition, changing the surface", "Core levels after adsorption of HF on α-cristobalite SiO₂(101), changing how the surface is ended"], "slab": "The slab was cut from the bulk crystal, with two sheets of tetrahedra. Its lowest layers are held at the bulk's places, and their cut bonds are capped with H. Its top was annealed with the learned potential PET-MAD-S 1.6, and r²SCAN+rVV10 then chose among several forms. Here its cell has 64 O, 32 Si, 17 H and F in all, on 1.63 nm², which makes 0.61 of the added species per nm².", "definition": "A binding energy is the energy that takes one electron out of that atom's core shell, with the other electrons relaxed and the nuclei held, as in the main line of an X-ray photoelectron spectrum (XPS). It counts from the clean face's vacuum level, with the substrate's own lines held where they are on the clean face, as spectra are aligned in practice. A measured spectrum counts from the sample's Fermi level, and so lies several eV lower, so it's the distances between the lines here, the substrate's included, that compare with one. A shift is this line less the other, so that a positive one is a higher binding energy. Its initial-state part is the change in the depth of the shell's Kohn–Sham level without a hole, and its final-state part is the rest, which is negative where the hole is better screened. Satellites, multiplets and vibrations are left out.", "method": "Plane-wave PAW DFT in VASP 6.6.1, in r²SCAN, HSE06 and PBEsol, all on that one structure, with a cutoff of 450 eV, real-space projectors, Gaussian smearing of 0.05 eV, the Γ point, and the Coulomb kernel cut off across the vacuum. The PAW files are O, Si_GW, H and F. Each energy is the difference of two self-consistent total energies, with and without the hole (ΔSCF). The hole is spherical and has no spin, and the rest of the core is frozen. The runs have no spin. The electron leaves the slab. Our own classical correction turns the thin slab, with a hole in every cell, into a thick solid with one hole. It treats the hole as a charge in a layered dielectric (after Komsa and Pasquarello, Phys. Rev. Lett. 110, 095505, 2013), whose permittivity is the slab's own answer to a field in r²SCAN. With a hole the bands' fillings are held, with few or no empty bands, so VASP's warnings of too few bands and of their order are expected. The energy is minimised until a step gains under 3 meV, or for at most 16 steps (twice, if those still gain over 30), in PBEsol from the ground state's orbitals, and then in each other functional from the last one's. That aims at the state which grows out of the ground state, though where the hole pulls an empty level down, electrons can drift into it. Charges are Bader's, from critic2, and count the hole's own. They're only a rough guide to a shift, since a hole makes its atom's basin swell, and the border between two atoms of one element moves easily. So a species' gain of Bader electrons overstates what the hole draws from the slab, most of all where its atom is bonded to the surface. A bond here is a distance within about 0.4 Å of the sum of two covalent radii.", "scale": "The calculation gives only differences, so each functional is made to match one measured line of each element, which no shift depends on: F 1s at 694.31 eV in HF gas (as given by Beach, 1985); O 1s at 539.9 eV in H2O gas (as given by Ozaki et al., 2016); Si 2p3/2 at 107.1 eV in SiH4 gas (our estimate from the 107.3 eV that Ozaki et al., 2016 give for Si 2p, which we take for the doublet's centre).", "known_errors": "Our lab check was on OH, water and small molecules on oxides, half of them on TiO₂. r²SCAN missed 14 measured shifts between two lines of one element in one sample by 0.30 eV on average, or 11% of their mean size (HSE06 by 0.31 eV and PBEsol by 0.29 eV), and by 1.1 at most, and had the right sign in 14 of the 14 of 0.2 eV or more. It missed 4 distances between lines of unlike elements by 0.34 eV on average, or 0.16% (HSE06 by 0.26 eV and PBEsol by 0.53 eV), and by 0.5 at most. That met our own marks. It had no case like this one, with such a species on this sort of substrate, so these values' errors may be larger. On the molecules by which we chose the PAW files, r²SCAN's shifts differed on average from those of all-electron PySCF, whose whole core relaxes, by 0.03 eV for F (3%; 8 molecules; 0.01 eV in the final-state part alone), 0.03 eV for O (2%; 8 molecules; 0.05 eV in the final-state part alone) and 0.18 eV for Si (7%; 6 molecules; 0.11 eV in the final-state part alone). In tests on a few insulators and semiconductors, a line moved by 0.03 eV on average and 0.16 at most with the holes twice as far apart, at the same coverage (21 holes, in PBEsol); by 0.03 eV on average and 0.10 at most with a thicker slab (9 holes, in PBEsol); by 0.01 eV on average and 0.08 at most with a finer k-mesh (15 holes, in PBEsol); by 0.03 eV on average and 0.13 at most with a cutoff of 600 eV and exact projectors (9 holes, in r²SCAN). Between our thin slabs of one compound, the distance of the substrate's own lines from each other varies by up to about 0.4 eV (0.7 in SrTiO₃). No shift of a surface species from a free molecule was checked against measurements, and such a one also has the error of the face's vacuum level. The lines are for this coverage, and include the field of the species in the other cells. In three PBEsol tests outside metals, a quarter of the coverage moved a line by 0.14 to 0.37 eV, or 14 to 27% of the species' change to the vacuum level. A line also depends on its structure: bonds 0.02 Å shorter moved one molecule's Hf 4f by 0.22 eV.", "substrate": {"about": "Its own lines are of a hole on one atom near the clean slab's middle, which is only 4 Å under its outermost atoms, moved by their initial-state shifts to the mean of that element's atoms there.", "binding_energy_eV": {"Si 2p3/2": {"r²SCAN": 108.64, "HSE06": 108.69, "PBEsol": 108.4}, "O 1s": {"r²SCAN": 537.97, "HSE06": 537.95, "PBEsol": 537.94}}, "electronic_permittivity_in_the_slab's_middle_in_r²SCAN": 2.2, "change_of_the_vacuum_level_from_the_clean_face's_in_r²SCAN_eV": 0.06}, "lines": [{"line": "F 1s", "atom": "F1", "which_is": "F in HF (which has no bond to the surface), bonded to H", "atoms_like_it_with_itself": 1, "bond_lengths_ang": {"H": [0.97]}, "hydrogen_bonds": ["accepted from O, 2.01 Å from the H", "accepted from O, 1.80 Å from the H", "donated to O, 1.53 Å from the H"], "height_over_the_clean_face's_outermost_heavy_atom_ang": 0.9, "binding_energy_eV": {"r²SCAN": 692.52, "HSE06": 692.48, "PBEsol": 692.45}, "shifts": [{"from": "free HF's F bonded to H", "eV": {"r²SCAN": -1.79, "HSE06": -1.83, "PBEsol": -1.86}, "initial-state_part_in_r²SCAN_eV": 0.17, "final-state_part_in_r²SCAN_eV": -1.96}], "in_r²SCAN": {"bader_charge_without_and_with_the_hole_e": [-0.82, -0.01], "species'_gain_of_bader_electrons_with_the_hole": 0.15, "correction_for_the_hole's_images_already_included_eV": 2.11}}], "agreement_of_the_functionals": {"shifts_whose_sign_they_agree_on": 1, "shifts_whose_sign_they_disagree_on": 0, "their_mean_span": "0.07 eV, or 4% of the shifts' mean size"}, "structure": {"about": "In Å, with z along the outward normal. The atoms with lines are numbered, and the rest of the species and the slab's nearest atoms follow.", "cell_ang": [[12.857, 0.0, 0.0], [-2.052, 12.692, 0.0], [0.0, 0.0, 20.0]], "atoms": ["F1 0.00 0.00 0.00", "H 0.61 -0.64 -0.42", "O 1.63 -1.53 -1.12", "H 0.91 1.49 -0.44", "H -1.62 1.07 -0.51", "H 2.54 -1.38 -0.81", "O 1.56 2.16 -0.70", "Si 1.47 -2.13 -2.65", "O -2.08 1.65 -1.14", "O -1.41 -0.34 -2.76", "O -0.07 -2.52 -2.89", "O 1.99 -1.01 -3.70"]}, "run_times": ["the ground state of a slab in VASP, in PBEsol and then r²SCAN and then HSE06, with its answer to a field (114 atoms): 1,044 s on 16 vCPUs (AMD EPYC).", "a core hole of a slab in VASP, in PBEsol and then r²SCAN and then HSE06 (114 atoms): 633 s on 16 vCPUs (AMD EPYC)."]}